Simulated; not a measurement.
{"formula": "Ca2Bi10O17", "space_group": "P1", "property": "dielectric response", "method": {"name": "r²SCAN perturbation theory for the field, and r²SCAN+rVV10 finite displacements for the vibrations, at 0 K", "program": "dft", "known_error": "In our tests of r²SCAN on salts of Pb or Bi, without spin–orbit coupling, the static permittivity was typically 17% from the measured one and up to 68% (12 crystals), and no electronic permittivity under 10 was compared with a measurement."}, "notes": ["r²SCAN can greatly overstate the polar distortion of a salt of Pb or Bi, and the frequencies and the static permittivity may then be well off.", "The indices and the reflectance, at normal incidence, hold well below the gap and above the vibrations, and the polarisability is by Clausius and Mossotti's relation. A single permittivity is a mean over directions, and the single index and the reflectance follow from the mean electronic permittivity. The principal indices are listed lowest first, and the birefringence is their spread.", "Tensors have x along a and y in the plane of a and b, and a Born tensor is that of the atom at its site's listed position, with a row for each direction of the field. An element's sites are numbered in the structure's order.", "The listed frequencies are harmonic, at Γ and transverse, with each degenerate set given once. Stability away from Γ wasn't calculated.", "The static permittivity is for a cell that keeps its shape, so it leaves out any part from a piezoelectric strain.", "The remaining notes are on the crystal's structure and ground state.", "Without spin–orbit coupling, a wide gap in r²SCAN+rVV10 of an oxide of Bi is typically within about 10% of the measured edge of absorption.", "With spin–orbit coupling a gap in r²SCAN+rVV10 is usually too narrow, so it needn't be nearer the real one than the gap without."], "caution": "The crystal's structure or ground state is in some doubt; see the notes after the results.", "values": {"static_permittivity": 34.5, "electronic_permittivity": 5.4, "ionic_permittivity": 29.1, "refractive_index": 2.32, "principal_refractive_indices": [2.204, 2.354, 2.41], "birefringence": 0.206, "reflectance_below_the_gap": 0.159, "electronic_polarisability_Å3_per_formula_unit": 68.7, "static_permittivity_tensor": [[30.9, 0, 2.5], [0, 56.9, 1.6], [2.5, 1.6, 15.6]], "electronic_permittivity_tensor": [[5.53, 0.1, 0.15], [0.1, 5.77, -0.09], [0.15, -0.09, 4.9]], "born_charges_e": [{"site": "Ca1", "mean": 2.54, "tensor": [[2.58, 0.1, 0], [0.01, 2.31, 0.33], [-0.18, 0.18, 2.71]]}, {"site": "Ca2", "mean": 2.56, "tensor": [[2.75, -0.09, -0.55], [0, 2.46, 0.26], [-0.29, -0.04, 2.47]]}, {"site": "Bi1", "mean": 3.47, "tensor": [[3.78, 0.96, 0.16], [0.5, 3.76, 0.74], [-0.4, 0.41, 2.88]]}, {"site": "Bi2", "mean": 3.8, "tensor": [[3.69, 0.83, 0.06], [0.8, 4.42, -0.56], [0.41, -0.45, 3.29]]}, {"site": "Bi3", "mean": 4.19, "tensor": [[3.82, -0.44, 0.46], [-0.38, 5.34, -0.79], [0.25, -0.59, 3.42]]}, {"site": "Bi4", "mean": 3.91, "tensor": [[4.47, 0.15, 0.54], [0.25, 4.71, 0.34], [0.01, 0.26, 2.57]]}, {"site": "Bi5", "mean": 4.2, "tensor": [[4.51, 0.36, 0.29], [0.33, 4.15, -0.09], [1.54, -0.32, 3.95]]}, {"site": "Bi6", "mean": 3.82, "tensor": [[4.12, 0.73, 0.14], [0.88, 4.8, -0.32], [-0.05, 0.16, 2.55]]}, {"site": "Bi7", "mean": 3.79, "tensor": [[3.36, -0.27, -0.28], [-0.17, 4.87, -0.27], [-0.2, -0.29, 3.13]]}, {"site": "Bi8", "mean": 3.36, "tensor": [[3.08, 0.16, 0.04], [0.33, 3.85, -0.77], [-0.21, -0.51, 3.16]]}, {"site": "Bi9", "mean": 4.05, "tensor": [[5.83, -0.49, -0.05], [-0.43, 3.86, 0.9], [-0.1, 0.29, 2.47]]}, {"site": "Bi10", "mean": 4.22, "tensor": [[4.25, -0.24, 0.52], [-0.44, 3.82, -0.47], [0.66, -0.42, 4.59]]}, {"site": "O1", "mean": -2.58, "tensor": [[-3.09, -0.69, -0.02], [-0.55, -3.27, 0], [-0.1, 0.18, -1.38]]}, {"site": "O2", "mean": -2.85, "tensor": [[-3.74, 0.34, -0.29], [0.45, -3.29, -0.36], [-0.03, -0.16, -1.52]]}, {"site": "O3", "mean": -2.93, "tensor": [[-2.99, -0.94, 0.11], [-0.63, -3.98, 0.12], [0.09, -0.09, -1.82]]}, {"site": "O4", "mean": -2.43, "tensor": [[-1.7, -0.42, 0.26], [-0.67, -2.91, -0.45], [0.01, -0.64, -2.68]]}, {"site": "O5", "mean": -2.3, "tensor": [[-2.36, 0.18, -0.42], [0.37, -1.53, 0.91], [-0.54, 0.6, -3.01]]}, {"site": "O6", "mean": -2.31, "tensor": [[-2.26, 0.35, -0.13], [0.63, -1.63, 0.4], [-0.66, 0.83, -3.04]]}, {"site": "O7", "mean": -2.49, "tensor": [[-1.92, -0.32, 0.06], [-0.37, -1.96, 0.47], [0.54, 0.41, -3.6]]}, {"site": "O8", "mean": -2.73, "tensor": [[-2.82, -1.14, 0.33], [-0.57, -3.81, -0.14], [0.46, -0.22, -1.56]]}, {"site": "O9", "mean": -2.56, "tensor": [[-3.21, -0.54, 0.52], [-0.71, -2.82, -0.52], [0.51, -0.29, -1.65]]}, {"site": "O10", "mean": -2.71, "tensor": [[-4.06, 0.14, -0.3], [0.56, -2.45, -0.03], [-0.11, -0.05, -1.63]]}, {"site": "O11", "mean": -2.7, "tensor": [[-2.86, -0.03, 0.95], [-0.53, -3.0, -0.24], [0.55, -0.23, -2.25]]}, {"site": "O12", "mean": -2.79, "tensor": [[-3.01, 1.23, 0.08], [0.61, -4.19, -0.37], [0.03, -0.1, -1.16]]}, {"site": "O13", "mean": -2.37, "tensor": [[-2.06, 0.42, -0.58], [0.6, -2.11, 0.92], [-0.59, 0.43, -2.95]]}, {"site": "O14", "mean": -2.37, "tensor": [[-2.45, -0.78, -0.69], [-0.95, -2.37, -0.62], [-0.35, 0.1, -2.29]]}, {"site": "O15", "mean": -2.45, "tensor": [[-2.14, 1.01, -0.67], [0.66, -3.03, 0.42], [-0.43, 0.44, -2.17]]}, {"site": "O16", "mean": -2.4, "tensor": [[-2.19, 0.38, -0.45], [0.36, -2.03, 0.28], [-0.72, 0.48, -2.97]]}, {"site": "O17", "mean": -2.94, "tensor": [[-3.35, -0.92, -0.1], [-0.94, -3.96, -0.08], [-0.09, -0.37, -1.5]]}], "infrared_active_frequencies_cm-1": [28, 36, 40, 46, 50, 53, 58, 64, 65, 68, 73, 76, 76, 85, 87, 89, 93, 95, 100, 107, 109, 111, 122, 122, 127, 133, 140, 144, 146, 146, 156, 164, 172, 178, 189, 192, 196, 201, 206, 214, 217, 224, 234, 234, 246, 253, 262, 271, 277, 280, 290, 296, 309, 320, 330, 341, 343, 351, 364, 369, 382, 387, 398, 414, 426, 439, 443, 457, 463, 488, 494, 500, 511, 519, 537, 553, 562, 586, 600, 608, 611, 627, 640, 673], "permittivity_that_each_adds": [1.52, 5.57, 0.12, 0.37, 0.25, 0.43, 1.16, 0.25, 0.29, 0.2, 0.08, 0.15, 0.69, 0.33, 0.56, 0.04, 1.34, 0.15, 0.09, 0.55, 0.4, 0.76, 1.07, 0.13, 0.81, 0.49, 0.14, 0.54, 0.07, 0.13, 0.32, 0.06, 0.29, 0.23, 0.02, 0.7, 1.56, 0.9, 0.0, 0.13, 0.68, 0.63, 0.17, 0.39, 0.03, 0.39, 1.2, 0.09, 0.02, 0.11, 0.22, 0.17, 0.1, 0.11, 0.05, 0.09, 0.19, 0.14, 0.04, 0.03, 0.04, 0.07, 0.02, 0.0, 0.01, 0.07, 0.03, 0.13, 0.01, 0.1, 0.05, 0.02, 0.13, 0.07, 0.12, 0.03, 0.12, 0.03, 0.05, 0.04, 0.04, 0.04, 0.04, 0.01], "other_optical_frequencies_cm-1": [], "highest_polar_longitudinal_frequency_cm-1": 682}, "structure": {"cell": {"a": 7.365, "b": 7.161, "c": 9.818, "alpha": 94.36, "beta": 103.15, "gamma": 104.34}, "sites": [["Ca", "1a", 0, 0, 0], ["Ca", "1a", 0.6227, 0.5106, 0.9799], ["Bi", "1a", 0.2355, 0.1349, 0.6963], ["Bi", "1a", 0.2123, 0.6278, 0.6357], ["Bi", "1a", 0.3117, 0.895, 0.3042], ["Bi", "1a", 0.4164, 0.4034, 0.3036], ["Bi", "1a", 0.5182, 1.0058, 1.0177], ["Bi", "1a", 0.6837, 0.1564, 0.6322], ["Bi", "1a", 0.7681, 0.6712, 0.6896], ["Bi", "1a", 0.8203, 0.8345, 0.3311], ["Bi", "1a", 0.9201, 0.3176, 0.2816], ["Bi", "1a", 1.1359, 0.518, 0.9833], ["O", "1a", 0.0316, 0.8154, 0.6373], ["O", "1a", 0.1451, 0.1606, 0.2268], ["O", "1a", 0.1579, 0.5546, 0.2726], ["O", "1a", 0.2424, 0.8179, 0.0822], ["O", "1a", 0.409, 0.4861, 0.1106], ["O", "1a", 0.2692, 0.1425, 0.9085], ["O", "1a", 0.3324, 0.6226, 0.8504], ["O", "1a", 0.3972, 0.9358, 0.6552], ["O", "1a", 0.5492, 0.3247, 0.7452], ["O", "1a", 0.5547, 0.7815, 0.3839], ["O", "1a", 0.5287, 0.1204, 0.2334], ["O", "1a", 0.7673, 0.5376, 0.3114], ["O", "1a", 0.7396, 0.8422, 0.1142], ["O", "1a", 0.7878, 0.2764, 0.0649], ["O", "1a", 0.8258, 0.0154, 0.7759], ["O", "1a", 0.8816, 0.6788, 0.9007], ["O", "1a", 0.9264, 0.4404, 0.6709]], "relaxed_in": "r²SCAN+rVV10", "starting_structure": "a calculated one from the Alexandria database"}, "ground_state": {"method": "r²SCAN+rVV10", "program": "dft", "energy_above_hull_meV_per_atom": 38, "magnetic_order": "none"}, "notes_on_the_results": {"notes": ["Light that passes straight through the layers has indices of 2.343 and 2.409, which differ by 0.066.", "For a field straight across the layers the static permittivity is 15.6. Of the 29.1 that the ions add to the mean permittivity, 5.57 comes from the vibration at 36 cm⁻¹ (kinetic energy 90% Bi). The lowest vibration that adds 0.1 or more is at 28 cm⁻¹ (79% Bi and 18% O), and adds 1.52. The polar vibrations' mean frequency, weighted by what each adds and taken over inverse squares, is 59 cm⁻¹.", "The lowest optical vibration's kinetic energy is 79% Bi and 18% O, and the highest one's 95% O.", "The remaining notes are on the crystal's structure and ground state.", "The crystal's relaxation moved far from the starting structure.", "The ground state's band edges weren't searched for again with spin–orbit coupling, so its gap with that may be too wide."]}, "run_times": {"this_property": ["r²SCAN+rVV10 finite-difference Γ-point phonons with their ground state (29 atoms, 36 k-points): 22 min on 16 vCPUs (AMD EPYC).", "r²SCAN DFPT permittivity and Born charges with their ground state (29 atoms, 36 k-points, further k-points of its own for the field's response): 63 s on 16 vCPUs (AMD EPYC).", "Together these used 6.1 vCPU-hours."]}}